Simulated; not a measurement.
{"material": "amorphous Nb₀.₇Y₀.₃O₂.₂ on InGaAs₂", "family": "amorphous insulators on silicon, germanium and other cubic channels", "design": {"channel": "InGaAs2", "host": "Nb", "guest": "Y", "share": 0.3, "nitrogen": 0}, "what": "one periodic stack of amorphous Nb₀.₇Y₀.₃O₂.₂ and InGaAs₂(001), with two interfaces", "formula": "Ga24In24Nb28Y12As40O100", "method": "A stack is periodic, with two abrupt interfaces on InGaAs₂(001), and has no native oxide, interlayer, hydrogen or fixed charge. Both of the channel's faces end in Ga and In. The insulator has just enough extra anions to take the electrons of the faces' cut bonds. The channel is an unstrained, ordered cell of eight atoms, and not a random alloy. The insulator was melted and quenched between the faces by the learned potential PET-MAD, with every mass set to 25 u, under restraints that keep the channel whole, its back bonds free of anions, the anions apart and the film unpolarised. Then r²SCAN relaxed it for up to about eight steps at one k-point, with the channel's inner planes held, and lined up the two sides by the potentials at their atoms. The insulator's edges are medians over 6 cells of the glass alone, which PET-MAD quenched and r²SCAN relaxed. They are from PBE0 with 1/ε∞ of exact exchange, in one snapshot of PET-MAD's zero-point and 300 K vibrations. The channel's edges are HSE06's at r²SCAN's lattice, with the valence edge raised as spin–orbit coupling raises r²SCAN's. The code is our DFT code, but for the channel's lattice and spin–orbit shift and the glass's ε∞, which are VASP's.", "check_against_measurements": {"summary": "This method failed its check, against internal photoemission from one group on 12 channels and photoemission from seven groups on silicon. Between channels, a change in the insulator's conduction edge over the channel's valence edge was 0.68 eV off (root mean square), where 0.5 was allowed and predicting no change gives 0.70. A change of insulator was 0.69 eV off for electrons, against 0.64, and 0.87 for holes, against 0.92. Without silica, both were about twice as far off as predicting no change. Against internal photoemission, the conduction edges of insulators other than silica lay 0.5 eV too low on silicon, on average, and 0.5 eV too high on germanium. Barriers for holes were 0.7 eV too high on average, and Al₂O₃'s and HfO₂'s on silicon 0.9 to 2.3 eV too high. Nine of the alloy channels weren't compared, SiGe among them. The channel's gap, which the barrier for electrons subtracts, is unchecked, as are the density, the permittivity and the bonds.", "properties": {}}, "caveats": ["The potential feels no long-range field, and it sets where the ions near the interface end up, and so the interface's dipole. Melting eight pairs again in r²SCAN moved their mean barriers by up to 0.7 eV, and the standard errors leave that out.", "A stack has a gap if r²SCAN gives it over 0.3 eV at its one k-point. The others are averaged in, and the mean is unsound if they are the majority.", "By our own rule, a cell is partly crystallised if its cations' strongest Bragg peak is over half a perfect crystal's. Glassy ones have 0.15 to 0.4 of it, and some lie between.", "The hybrid's gaps of these glasses can miss those of real films by about 2 eV either way. Silica's is 9.9 eV against a measured 8.9 (Afanas'ev and Stesmans, 2000)."], "this_stack": {"electron_barrier_ev": 1.506, "hole_barrier_ev": 3.342, "r2scan_gap_at_one_k_point_ev": 1.24}, "mean_of_all_stacks": {"electron_barrier_ev": 1.833, "hole_barrier_ev": 3.016, "percent_with_a_gap": 100.0}, "partly_crystallised": false, "strongest_bragg_peak_of_the_cations": 0.298, "mean_atom_of_the_channel_faces": {"bonds_to_insulator_anions": 2.25, "bonds_to_insulator_cations": 0.062, "bonds_along_the_face": 0.0, "share_with_under_four_bonds": 0.0}, "largest_force_left_ev_angstrom": 0.406, "quench_ps": 13.8, "structure_from_learned_potential": {"lattice_angstrom": [[11.782, 0.0, 0.0], [0.0, 11.782, 0.0], [0.0, 0.0, 33.493]], "sites_fractional": [["Ga", 0.996, 0.9922, 0.432], ["In", 0.2451, 0.25, 0.4336], ["Ga", 0.0056, 0.5315, 0.4458], ["In", 0.2256, 0.727, 0.4484], ["Ga", 0.4745, 0.0014, 0.4304], ["In", 0.7185, 0.2111, 0.4533], ["Ga", 0.4748, 0.4662, 0.4377], ["In", 0.7724, 0.785, 0.451], ["As", 0.0976, 0.3798, 0.3997], ["As", 0.3722, 0.129, 0.386], ["As", 0.1157, 0.8574, 0.3945], ["As", 0.3745, 0.6172, 0.3981], ["As", 0.6245, 0.3648, 0.3995], ["As", 0.8721, 0.1274, 0.3983], ["As", 0.6115, 0.8694, 0.3988], ["As", 0.8776, 0.6372, 0.4006], ["Ga", 0.9926, 0.2487, 0.3537], ["In", 0.2405, 0.9888, 0.3497], ["Ga", 0.9959, 0.7446, 0.3513], ["In", 0.2436, 0.4945, 0.353], ["Ga", 0.5049, 0.2538, 0.351], ["In", 0.7435, 0.9966, 0.3529], ["Ga", 0.4962, 0.7426, 0.3539], ["In", 0.7509, 0.4992, 0.3546], ["As", 0.1151, 0.125, 0.3078], ["As", 0.385, 0.375, 0.3078], ["As", 0.1151, 0.625, 0.3078], ["As", 0.385, 0.875, 0.3078], ["As", 0.6151, 0.125, 0.3078], ["As", 0.885, 0.375, 0.3078], ["As", 0.6151, 0.625, 0.3078], ["As", 0.885, 0.875, 0.3078], ["Ga", 0.0, 0.0, 0.2638], ["In", 0.25, 0.25, 0.2638], ["Ga", 0.0, 0.5, 0.2638], ["In", 0.25, 0.75, 0.2638], ["Ga", 0.5, 0.0, 0.2638], ["In", 0.75, 0.25, 0.2638], ["Ga", 0.5, 0.5, 0.2638], ["In", 0.75, 0.75, 0.2638], ["As", 0.1151, 0.375, 0.2199], ["As", 0.385, 0.125, 0.2199], ["As", 0.1151, 0.875, 0.2199], ["As", 0.385, 0.625, 0.2199], ["As", 0.6151, 0.375, 0.2199], ["As", 0.885, 0.125, 0.2199], ["As", 0.6151, 0.875, 0.2199], ["As", 0.885, 0.625, 0.2199], ["Ga", 0.0, 0.25, 0.1759], ["In", 0.25, 0.0, 0.1759], ["Ga", 0.0, 0.75, 0.1759], ["In", 0.25, 0.5, 0.1759], ["Ga", 0.5, 0.25, 0.1759], ["In", 0.75, 0.0, 0.1759], ["Ga", 0.5, 0.75, 0.1759], ["In", 0.75, 0.5, 0.1759], ["As", 0.1151, 0.125, 0.1319], ["As", 0.385, 0.375, 0.1319], ["As", 0.1151, 0.625, 0.1319], ["As", 0.385, 0.875, 0.1319], ["As", 0.6151, 0.125, 0.1319], ["As", 0.885, 0.375, 0.1319], ["As", 0.6151, 0.625, 0.1319], ["As", 0.885, 0.875, 0.1319], ["Ga", 0.9985, 0.9997, 0.0908], ["In", 0.246, 0.2567, 0.0861], ["Ga", 0.9953, 0.5065, 0.0872], ["In", 0.2463, 0.7545, 0.0889], ["Ga", 0.4959, 0.0058, 0.089], ["In", 0.7482, 0.252, 0.0873], ["Ga", 0.4989, 0.5034, 0.0899], ["In", 0.7525, 0.7484, 0.0883], ["As", 0.1156, 0.3945, 0.0424], ["As", 0.38, 0.1217, 0.0437], ["As", 0.1026, 0.8713, 0.0473], ["As", 0.3899, 0.6367, 0.0471], ["As", 0.6073, 0.3781, 0.0455], ["As", 0.8899, 0.1239, 0.0462], ["As", 0.6309, 0.8962, 0.0474], ["As", 0.874, 0.6204, 0.0419], ["Ga", 0.0183, 0.2379, 0.0053], ["In", 0.2068, 0.0238, 0.0071], ["Ga", 0.9815, 0.7542, 0.9998], ["In", 0.2786, 0.504, 0.9986], ["Ga", 0.4727, 0.2715, 0.0033], ["In", 0.7842, 0.9844, 0.9985], ["Ga", 0.5281, 0.76, 0.0104], ["In", 0.7192, 0.5076, 0.9965], ["O", 0.5463, 0.6518, 0.8878], ["Nb", 0.5012, 0.6877, 0.5037], ["O", 0.8784, 0.3243, 0.8876], ["O", 0.3974, 0.3351, 0.5394], ["O", 0.8452, 0.9311, 0.5609], ["O", 0.557, 0.5202, 0.6056], ["Nb", 0.8883, 0.5577, 0.6708], ["Nb", 0.504, 0.0705, 0.7105], ["O", 0.158, 0.3045, 0.5415], ["O", 0.452, 0.0252, 0.8081], ["O", 0.4272, 0.0827, 0.6645], ["O", 0.0262, 0.3584, 0.7909], ["O", 0.8094, 0.4515, 0.6423], ["O", 0.139, 0.5842, 0.4714], ["O", 0.1152, 0.0302, 0.6264], ["O", 0.0457, 0.7145, 0.9533], ["Nb", 0.8461, 0.5784, 0.5371], ["O", 0.9852, 0.7429, 0.8564], ["O", 0.1407, 0.1707, 0.9803], ["Nb", 0.9387, 0.3939, 0.9309], ["O", 0.9903, 0.1088, 0.8143], ["Nb", 0.5414, 0.332, 0.9113], ["O", 0.849, 0.2348, 0.6551], ["O", 0.1226, 0.0725, 0.4536], ["Nb", 0.0926, 0.1036, 0.8588], ["O", 0.1799, 0.9247, 0.9517], ["O", 0.8484, 0.9303, 0.8031], ["O", 0.1461, 0.9472, 0.8684], ["O", 0.4525, 0.1335, 0.5378], ["O", 0.6468, 0.131, 0.6976], ["O", 0.6295, 0.7691, 0.6217], ["O", 0.2801, 0.3156, 0.8005], ["O", 0.9829, 0.0814, 0.8975], ["O", 0.7115, 0.0275, 0.945], ["O", 0.8319, 0.2691, 0.7785], ["Nb", 0.1105, 0.8861, 0.6475], ["O", 0.3556, 0.6505, 0.7403], ["Nb", 0.2846, 0.22, 0.5514], ["O", 0.8385, 0.4996, 0.9513], ["O", 0.2064, 0.1767, 0.6899], ["O", 0.8345, 0.6558, 0.5846], ["Nb", 0.8686, 0.4367, 0.7758], ["O", 0.9092, 0.8812, 0.9762], ["Nb", 0.2213, 0.0059, 0.4928], ["O", 0.5041, 0.5326, 0.489], ["O", 0.1269, 0.2726, 0.8628], ["O", 0.8571, 0.7054, 0.5021], ["O", 0.4636, 0.7011, 0.5585], ["O", 0.0263, 0.0246, 0.5248], ["Nb", 0.1002, 0.8263, 0.7361], ["O", 0.6073, 0.2982, 0.4993], ["O", 0.0417, 0.6619, 0.5512], ["O", 0.0272, 0.9195, 0.6979], ["O", 0.3419, 0.3427, 0.984], ["O", 0.8924, 0.4871, 0.7232], ["Y", 0.3551, 0.7927, 0.6984], ["O", 0.3569, 0.9698, 0.4667], ["O", 0.9093, 0.2653, 0.9639], ["Nb", 0.1445, 0.3877, 0.822], ["Nb", 0.2562, 0.1005, 0.6503], ["Nb", 0.3638, 0.1787, 0.7969], ["O", 0.7276, 0.4781, 0.7901], ["O", 0.627, 0.7674, 0.4889], ["O", 0.91, 0.1903, 0.5813], ["Nb", 0.841, 0.1148, 0.7892], ["O", 0.2396, 0.0929, 0.8166], ["O", 0.028, 0.7371, 0.7744], ["Y", 0.2925, 0.9057, 0.8227], ["Y", 0.0112, 0.8578, 0.9185], ["O", 0.4957, 0.794, 0.9562], ["Nb", 0.8415, 0.33, 0.6015], ["Nb", 0.3391, 0.6357, 0.7933], ["Y", 0.986, 0.8327, 0.5209], ["O", 0.5597, 0.1114, 0.4587], ["O", 0.2158, 0.7252, 0.8266], ["O", 0.2636, 0.936, 0.67], ["Nb", 0.8391, 0.8131, 0.8379], ["O", 0.6143, 0.6457, 0.986], ["Y", 0.8053, 0.8163, 0.6166], ["O", 0.7024, 0.5326, 0.5302], ["Nb", 0.1082, 0.652, 0.6028], ["Y", 0.576, 0.8785, 0.7941], ["Y", 0.233, 0.2864, 0.9324], ["Y", 0.1082, 0.4796, 0.5292], ["Nb", 0.2888, 0.985, 0.9171], ["O", 0.4436, 0.5373, 0.8127], ["O", 0.6261, 0.4068, 0.8725], ["O", 0.9231, 0.4373, 0.5705], ["O", 0.7029, 0.7385, 0.822], ["O", 0.567, 0.25, 0.9606], ["O", 0.9057, 0.9025, 0.4656], ["O", 0.5011, 0.9187, 0.7276], ["O", 0.9961, 0.8063, 0.6199], ["O", 0.4077, 0.0308, 0.9485], ["O", 0.6061, 0.9579, 0.8558], ["O", 0.2051, 0.7711, 0.6171], ["O", 0.3757, 0.7442, 0.4814], ["O", 0.3806, 0.9026, 0.8828], ["O", 0.3992, 0.338, 0.4545], ["Nb", 0.0735, 0.6397, 0.8234], ["O", 0.4156, 0.1658, 0.7431], ["O", 0.4273, 0.7769, 0.8044], ["O", 0.4912, 0.2312, 0.8248], ["O", 0.5644, 0.4717, 0.9453], ["O", 0.8037, 0.9844, 0.6515], ["O", 0.2412, 0.0552, 0.5458], ["O", 0.1601, 0.854, 0.4943], ["O", 0.7026, 0.319, 0.5823], ["O", 0.289, 0.2057, 0.6083], ["O", 0.9371, 0.5576, 0.8041], ["O", 0.4176, 0.6886, 0.653], ["O", 0.2926, 0.1811, 0.4887], ["Y", 0.8051, 0.1545, 0.9072], ["O", 0.6667, 0.0656, 0.7834], ["O", 0.1952, 0.5363, 0.5858], ["Nb", 0.4708, 0.2138, 0.4928], ["O", 0.0937, 0.5111, 0.858], ["O", 0.0314, 0.5762, 0.6472], ["Nb", 0.8902, 0.0763, 0.5423], ["O", 0.1639, 0.7425, 0.6964], ["O", 0.2288, 0.8863, 0.7584], ["O", 0.8233, 0.6939, 0.6723], ["O", 0.8647, 0.0775, 0.7331], ["O", 0.353, 0.5853, 0.9476], ["O", 0.1955, 0.5361, 0.7934], ["Nb", 0.5169, 0.6678, 0.6113], ["Nb", 0.6014, 0.1092, 0.8361], ["Nb", 0.5027, 0.6241, 0.9388], ["O", 0.6066, 0.1731, 0.8897], ["O", 0.235, 0.1256, 0.8992], ["O", 0.9458, 0.4867, 0.4952], ["Nb", 0.8017, 0.1082, 0.6821], ["O", 0.7701, 0.1317, 0.8429], ["O", 0.8054, 0.1386, 0.5021], ["Y", 0.5669, 0.4176, 0.5495], ["Y", 0.613, 0.5535, 0.8358], ["Y", 0.5578, 0.9455, 0.921], ["O", 0.0957, 0.4069, 0.9396], ["O", 0.3915, 0.3336, 0.9], ["O", 0.8271, 0.8741, 0.8866]]}, "structure_after_r2scan": {"lattice_angstrom": [[11.782, 0.0, 0.0], [0.0, 11.782, 0.0], [0.0, 0.0, 33.493]], "sites_fractional": [["Ga", 0.0057, 0.9919, 0.4312], ["In", 0.249, 0.2447, 0.4327], ["Ga", 0.0173, 0.5283, 0.4431], ["In", 0.2325, 0.7237, 0.4457], ["Ga", 0.4818, 0.0007, 0.4276], ["In", 0.7251, 0.2135, 0.4482], ["Ga", 0.4805, 0.4656, 0.4361], ["In", 0.7833, 0.7872, 0.4527], ["As", 0.1, 0.3739, 0.3987], ["As", 0.3764, 0.1287, 0.3844], ["As", 0.1196, 0.855, 0.3934], ["As", 0.3785, 0.6142, 0.396], ["As", 0.6282, 0.3655, 0.3973], ["As", 0.8786, 0.1244, 0.3966], ["As", 0.6166, 0.8648, 0.3988], ["As", 0.8829, 0.6382, 0.4012], ["Ga", 0.9939, 0.2468, 0.3522], ["In", 0.2416, 0.9896, 0.3497], ["Ga", 0.9966, 0.7455, 0.3509], ["In", 0.2433, 0.4928, 0.3526], ["Ga", 0.5065, 0.2553, 0.3501], ["In", 0.7441, 0.9952, 0.3528], ["Ga", 0.4971, 0.7428, 0.3534], ["In", 0.7538, 0.5025, 0.3545], ["As", 0.1151, 0.125, 0.3078], ["As", 0.385, 0.375, 0.3078], ["As", 0.1151, 0.625, 0.3078], ["As", 0.385, 0.875, 0.3078], ["As", 0.6151, 0.125, 0.3078], ["As", 0.885, 0.375, 0.3078], ["As", 0.6151, 0.625, 0.3078], ["As", 0.885, 0.875, 0.3078], ["Ga", 0.0, 0.0, 0.2638], ["In", 0.25, 0.25, 0.2638], ["Ga", 0.0, 0.5, 0.2638], ["In", 0.25, 0.75, 0.2638], ["Ga", 0.5, 0.0, 0.2638], ["In", 0.75, 0.25, 0.2638], ["Ga", 0.5, 0.5, 0.2638], ["In", 0.75, 0.75, 0.2638], ["As", 0.1151, 0.375, 0.2199], ["As", 0.385, 0.125, 0.2199], ["As", 0.1151, 0.875, 0.2199], ["As", 0.385, 0.625, 0.2199], ["As", 0.6151, 0.375, 0.2199], ["As", 0.885, 0.125, 0.2199], ["As", 0.6151, 0.875, 0.2199], ["As", 0.885, 0.625, 0.2199], ["Ga", 0.0, 0.25, 0.1759], ["In", 0.25, 0.0, 0.1759], ["Ga", 0.0, 0.75, 0.1759], ["In", 0.25, 0.5, 0.1759], ["Ga", 0.5, 0.25, 0.1759], ["In", 0.75, 0.0, 0.1759], ["Ga", 0.5, 0.75, 0.1759], ["In", 0.75, 0.5, 0.1759], ["As", 0.1151, 0.125, 0.1319], ["As", 0.385, 0.375, 0.1319], ["As", 0.1151, 0.625, 0.1319], ["As", 0.385, 0.875, 0.1319], ["As", 0.6151, 0.125, 0.1319], ["As", 0.885, 0.375, 0.1319], ["As", 0.6151, 0.625, 0.1319], ["As", 0.885, 0.875, 0.1319], ["Ga", 0.0007, 0.997, 0.0897], ["In", 0.2451, 0.2565, 0.0858], ["Ga", 0.9971, 0.5041, 0.0867], ["In", 0.2469, 0.7537, 0.0884], ["Ga", 0.4964, 0.0052, 0.089], ["In", 0.7481, 0.2519, 0.0873], ["Ga", 0.4998, 0.5032, 0.0892], ["In", 0.7514, 0.75, 0.0882], ["As", 0.114, 0.3915, 0.0394], ["As", 0.3807, 0.1209, 0.0433], ["As", 0.1052, 0.8695, 0.0444], ["As", 0.3941, 0.639, 0.046], ["As", 0.6099, 0.3797, 0.0441], ["As", 0.8865, 0.119, 0.0457], ["As", 0.6305, 0.8963, 0.0457], ["As", 0.878, 0.6251, 0.0417], ["Ga", 0.0154, 0.2284, 0.0044], ["In", 0.2156, 0.0188, 0.0036], ["Ga", 0.981, 0.7569, 0.997], ["In", 0.2818, 0.5063, 0.9985], ["Ga", 0.4746, 0.2704, 0.0034], ["In", 0.7819, 0.9832, 0.9954], ["Ga", 0.5297, 0.7624, 0.0068], ["In", 0.724, 0.5174, 0.9979], ["O", 0.5336, 0.6429, 0.885], ["Nb", 0.5077, 0.691, 0.5005], ["O", 0.8656, 0.316, 0.886], ["O", 0.4167, 0.327, 0.5382], ["O", 0.8462, 0.9333, 0.5526], ["O", 0.5528, 0.5221, 0.5993], ["Nb", 0.8707, 0.569, 0.6613], ["Nb", 0.5322, 0.0591, 0.7196], ["O", 0.1816, 0.2955, 0.5443], ["O", 0.4529, 0.0236, 0.8021], ["O", 0.4402, 0.0392, 0.6758], ["O", 0.0257, 0.3698, 0.7725], ["O", 0.8142, 0.4444, 0.6342], ["O", 0.152, 0.5752, 0.4677], ["O", 0.1434, 0.0352, 0.62], ["O", 0.039, 0.7092, 0.9501], ["Nb", 0.8732, 0.5726, 0.5359], ["O", 0.9903, 0.7411, 0.8481], ["O", 0.1399, 0.1648, 0.9792], ["Nb", 0.9293, 0.379, 0.93], ["O", 0.9741, 0.0875, 0.8061], ["Nb", 0.5292, 0.3307, 0.9125], ["O", 0.8585, 0.2259, 0.6504], ["O", 0.1347, 0.0745, 0.4508], ["Nb", 0.0808, 0.1006, 0.8501], ["O", 0.1687, 0.9267, 0.946], ["O", 0.806, 0.9145, 0.7976], ["O", 0.1448, 0.9487, 0.8621], ["O", 0.4663, 0.1254, 0.5331], ["O", 0.6543, 0.1181, 0.6895], ["O", 0.6542, 0.7541, 0.5927], ["O", 0.2768, 0.3162, 0.7892], ["O", 0.972, 0.0806, 0.8886], ["O", 0.7065, 0.0238, 0.9418], ["O", 0.831, 0.2671, 0.7711], ["Nb", 0.1198, 0.8872, 0.6343], ["O", 0.3954, 0.6488, 0.7375], ["Nb", 0.3077, 0.2084, 0.5526], ["O", 0.8311, 0.4871, 0.9502], ["O", 0.2288, 0.1563, 0.6898], ["O", 0.8929, 0.6337, 0.5923], ["Nb", 0.8656, 0.4455, 0.7667], ["O", 0.9062, 0.8804, 0.9721], ["Nb", 0.2309, 0.0054, 0.491], ["O", 0.5183, 0.5346, 0.4867], ["O", 0.1036, 0.265, 0.8429], ["O", 0.865, 0.7091, 0.5071], ["O", 0.4472, 0.7016, 0.5533], ["O", 0.0423, 0.0238, 0.5213], ["Nb", 0.1244, 0.8166, 0.7265], ["O", 0.6165, 0.2995, 0.4941], ["O", 0.0574, 0.6482, 0.5427], ["O", 0.0409, 0.8935, 0.6841], ["O", 0.3461, 0.3449, 0.9833], ["O", 0.8597, 0.5001, 0.7145], ["Y", 0.3847, 0.7991, 0.6978], ["O", 0.364, 0.9713, 0.464], ["O", 0.9073, 0.248, 0.9616], ["Nb", 0.1384, 0.3869, 0.808], ["Nb", 0.2864, 0.0831, 0.6509], ["Nb", 0.3587, 0.1791, 0.7908], ["O", 0.7309, 0.4724, 0.7897], ["O", 0.6381, 0.7669, 0.4893], ["O", 0.9198, 0.1794, 0.5764], ["Nb", 0.8279, 0.1163, 0.7825], ["O", 0.2362, 0.0897, 0.8093], ["O", 0.0442, 0.7415, 0.7664], ["Y", 0.2978, 0.9041, 0.8176], ["Y", 0.0076, 0.8512, 0.9154], ["O", 0.4915, 0.8011, 0.9531], ["Nb", 0.8535, 0.3201, 0.5968], ["Nb", 0.3511, 0.6315, 0.7883], ["Y", 0.0049, 0.8309, 0.522], ["O", 0.5685, 0.1128, 0.4543], ["O", 0.222, 0.7242, 0.8208], ["O", 0.2679, 0.9129, 0.6623], ["Nb", 0.8375, 0.8033, 0.8342], ["O", 0.6126, 0.6464, 0.9812], ["Y", 0.8178, 0.8168, 0.6076], ["O", 0.7275, 0.5315, 0.5333], ["Nb", 0.0837, 0.6389, 0.6002], ["Y", 0.5917, 0.8647, 0.7953], ["Y", 0.2312, 0.2832, 0.9354], ["Y", 0.1229, 0.4661, 0.5277], ["Nb", 0.2675, 0.9975, 0.9105], ["O", 0.447, 0.5285, 0.8097], ["O", 0.6208, 0.3872, 0.8718], ["O", 0.9418, 0.4219, 0.5658], ["O", 0.7043, 0.7182, 0.8248], ["O", 0.5622, 0.241, 0.9588], ["O", 0.9187, 0.9011, 0.4657], ["O", 0.532, 0.9023, 0.7318], ["O", 0.0103, 0.8283, 0.5969], ["O", 0.3791, 0.0495, 0.945], ["O", 0.5995, 0.9556, 0.8535], ["O", 0.1946, 0.7449, 0.6154], ["O", 0.395, 0.748, 0.4715], ["O", 0.3743, 0.9222, 0.879], ["O", 0.4032, 0.3379, 0.4528], ["Nb", 0.0814, 0.6423, 0.8141], ["O", 0.4313, 0.1699, 0.7404], ["O", 0.4341, 0.7724, 0.8039], ["O", 0.4773, 0.2284, 0.8232], ["O", 0.5446, 0.4702, 0.9427], ["O", 0.82, 0.9753, 0.6446], ["O", 0.2582, 0.0484, 0.5445], ["O", 0.1735, 0.8515, 0.4916], ["O", 0.7157, 0.3086, 0.5762], ["O", 0.3293, 0.1857, 0.6093], ["O", 0.9391, 0.5663, 0.7922], ["O", 0.4618, 0.7226, 0.6491], ["O", 0.3018, 0.18, 0.4879], ["Y", 0.7959, 0.1454, 0.902], ["O", 0.6528, 0.0755, 0.774], ["O", 0.1662, 0.515, 0.5895], ["Nb", 0.4798, 0.2133, 0.4893], ["O", 0.0923, 0.5057, 0.8454], ["O", 0.0243, 0.5971, 0.6539], ["Nb", 0.9008, 0.0739, 0.5351], ["O", 0.2021, 0.7151, 0.6992], ["O", 0.247, 0.8874, 0.7506], ["O", 0.7972, 0.7026, 0.6628], ["O", 0.8633, 0.0674, 0.728], ["O", 0.3435, 0.591, 0.946], ["O", 0.2026, 0.5412, 0.7832], ["Nb", 0.526, 0.6732, 0.602], ["Nb", 0.5879, 0.1062, 0.8331], ["Nb", 0.493, 0.6275, 0.9367], ["O", 0.5874, 0.156, 0.8873], ["O", 0.2086, 0.1387, 0.8931], ["O", 0.9547, 0.4861, 0.4929], ["Nb", 0.8092, 0.098, 0.6759], ["O", 0.7549, 0.1325, 0.8365], ["O", 0.8204, 0.1431, 0.4951], ["Y", 0.5835, 0.4152, 0.5455], ["Y", 0.6124, 0.5385, 0.8369], ["Y", 0.5399, 0.9655, 0.9197], ["O", 0.0872, 0.3945, 0.9316], ["O", 0.3815, 0.3244, 0.898], ["O", 0.832, 0.8703, 0.8818]]}, "definitions": "The barrier for holes is the channel's valence edge less the insulator's, and that for electrons is the insulator's conduction edge less the channel's. By our own rule, the glass's valence edge passes over one filled level for every 20 anions, which in oxides usually puts it 0.2 to 0.7 eV under the highest, and with nitrogen can put it further. Its conduction edge passes over up to as many empty levels that are spread over fewer than ten atoms.", "run_times": ["r²SCAN and HSE06 on the channel's crystal in our DFT code (8 atoms): 279 s on 16 vCPUs (AMD EPYC).", "melt, quench and vibrations of the glass with PET-MAD, 6 runs (96 atoms): 1,272 to 2,808 s each on 4 vCPUs (AMD EPYC, Intel Xeon).", "r²SCAN relaxation of the glass in our DFT code, 6 runs (96 atoms): 210 to 932 s each on 16 vCPUs (AMD EPYC, Intel Xeon).", "levels of the glass in our DFT code, once with HSE06 and twice with dielectric-dependent PBE0, 6 runs (96 atoms): 235 to 480 s each on 16 vCPUs (AMD EPYC, Intel Xeon).", "melt and quench of the insulator on the channel with PET-MAD, 10 runs (228 atoms): 1,077 to 1,398 s each on 16 vCPUs (AMD EPYC).", "r²SCAN relaxation of the stack in our DFT code, 10 runs (228 atoms): 304 to 681 s each on 16 vCPUs (AMD EPYC, Intel Xeon)."]}